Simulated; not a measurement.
{"formula": "Ta3Mo5", "space_group": "Immm", "property": "surface energy and work function", "of": {"face": "(0 1 3)", "terminations": ["Ta, with Ta at 0.46 Å and Mo at 0.93 Å beneath it as cut", "Ta, with Mo at 0.48 Å beneath it as cut"]}, "method": {"name": "r²SCAN on a slab", "program": "dft", "known_error": "In our r²SCAN tests, work functions were 0.2 eV too low on average and up to 0.7 (37 faces of 16 crystals), and five elements' mean surface energies within 21% of measurement; compounds' are untested."}, "notes": ["The surface stress is rough: in our test on one face of a metal, it went from 0.8 to 1.9 N/m with the mesh and the thickness.", "The cut breaks 38.7 Ta–Mo (2.77 to 3.17 Å), 16.6 Mo–Mo (2.77 to 3.25 Å) and 5.5 Ta–Ta (3.20 Å) bonds per nm², for the two new faces together.", "The slab's two sides differ, so its energy and stress are their means, and any pair of numbers is in the order of the terminations.", "The slab is bare and stoichiometric. A learned potential (PET-OMat) chose its cut and starting positions, from which r²SCAN relaxed it, with its middle held. A reconstruction may have been missed, and no other thickness was tried.", "The values leave out spin–orbit coupling."], "values": {"mean_surface_energy_J_per_m2": 3.53, "work_function_eV": [3.78, 3.83], "mean_tensile_surface_stress_averaged_over_directions_N_per_m": 2.3, "outer_atoms_move_out_from_slab_middle_A": [{"Ta": -0.15}, {"Ta": -0.13}]}, "structure": {"cell": {"a": 3.198, "b": 4.524, "c": 18.127}, "sites": [["Ta", "2a", 0, 0, 0], ["Ta", "4j", 0.5, 0, 0.3753], ["Mo", "2c", 0.5, 0.5, 0], ["Mo", "4i", 0, 0, 0.2474], ["Mo", "4j", 0.5, 0, 0.1287]], "relaxed_in": "r²SCAN", "starting_structure": "a calculated one from the Alexandria database", "slab": {"atoms": 24, "thickness_A": 10.9, "surface_cell": {"a": 3.2, "b": 11.43, "gamma": 82.0}}}, "ground_state": {"method": "r²SCAN", "program": "dft", "energy_above_hull_meV_per_atom": 4, "magnetic_order": "none"}, "notes_on_the_results": {"notes": ["Another cut of this face gives 3.53 J/m²."]}, "run_times": {"this_property": ["The learned potential PET-OMat, first guess at the structure, which DFT may not use (8 atoms): 8 s on 4 vCPUs (AMD EPYC).", "The learned potential PET-OMat, screening and relaxations of candidate slabs, 3 runs (at most 112 atoms): from 28 s (1 face) to 2.8 min (14 faces) on 16 vCPUs, summing to 3.8 min.", "r²SCAN relaxation in a fixed cell, 7 runs (cell with vacuum): from 25 s (16 atoms, 96 k-points, 5 steps) to 82 s (48 atoms, 24 k-points, 6 steps) on 16 vCPUs (AMD EPYC), summing to 6.4 min.", "r²SCAN single point, 12 runs: from 27 s (16 atoms, 204 k-points, cell with vacuum) to 99 s (8 atoms, 1,530 k-points) on 16 vCPUs, summing to 11 min.", "Together these used 5.7 vCPU-hours.", "These runs were for 7 cuts of its faces together."]}}